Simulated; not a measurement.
{"formula": "Zr4RhPd", "space_group": "P4/mmm", "property": "electric field gradients and quadrupole couplings", "method": {"name": "r²SCAN", "program": "our DFT code", "known_error": "In our tests on 74 crystals, 83 quadrupole couplings of various elements lay typically 10% from the measured ones, and within 25% four times in five, though small ones can be far off."}, "notes": ["The gradients are for atoms at rest. Vzz is the tensor's principal value of largest size. A coupling is the size of eQVzz/h, for the isotope's tabulated quadrupole moment Q (Stone, IAEA, INDC(NDS)-0833, 2021). A site's number counts its element's sites in the structure's order.", "The gradient at Pd is what is left of large parts that cancel. In our repeats of gradients over 0.3 × 10²¹ V/m² that passed our other checks, our DFT code's and VASP's sizes differed by over a quarter at 3 of 36 sites of Pd and 12 of 55 of Pt."], "caution": "Some of these results are doubtful; see the notes after them.", "values": {"sites": {"Zr1": {"Vzz_1e21_V_per_m2": 3.99, "asymmetry": 0.0, "isotope": "91Zr", "quadrupole_coupling_size_MHz": 17.0, "highest_NQR_line_MHz": 5.1}, "Zr2": {"Vzz_1e21_V_per_m2": 2.33, "asymmetry": 0.0, "isotope": "91Zr", "quadrupole_coupling_size_MHz": 9.9, "highest_NQR_line_MHz": 2.97}, "Rh": {"Vzz_1e21_V_per_m2": -3.79, "asymmetry": 0.0}, "Pd": {"Vzz_1e21_V_per_m2": -5.43, "asymmetry": 0.0, "Vzz_axis": "along c", "isotope": "105Pd", "quadrupole_coupling_size_MHz": 86.7, "highest_NQR_line_MHz": 26.0}}}, "structure": {"cell": {"a": 3.315, "c": 10.738}, "sites": [["Zr", "2g", 0, 0, 0.3414], ["Zr", "2h", 0.5, 0.5, 0.1516], ["Rh", "1a", 0, 0, 0], ["Pd", "1d", 0.5, 0.5, 0.5]], "relaxed_in": "r²SCAN", "starting_structure": "a calculated one from the Open Quantum Materials Database"}, "ground_state": {"method": "r²SCAN", "program": "our DFT code", "energy_above_hull_meV_per_atom": 3, "magnetic_order": "none"}, "notes_on_the_results": {"notes": ["By Löwdin's projections, Pd's d orbitals hold 9.25 electrons, and dxy + dx²−y² − (dxz + dyz)/2 − dz² is +0.03, with z along the axis of Vzz. These counts move charge from anions to cations, so they compare only between sites with like neighbours, and to about 0.03 electron. A positive imbalance makes Vzz more positive, but uneven p orbitals, which aren't counted, often outweigh it.", "At Zr1, Zr2 and Rh, a coarser mesh of k-points may change the gradient by up to a quarter, or by 0.04 × 10²¹ V/m² where it is small."]}, "run_times": {"this_property": ["Our DFT code, r²SCAN single point with electric field gradients (6 atoms, 3,240 k-points): 11 s on 16 vCPUs (AMD EPYC).", "Our DFT code, r²SCAN single point with electric field gradients (6 atoms, 1,536 k-points): 18 s on 4 vCPUs (AMD EPYC).", "Our DFT code, r²SCAN single point (6 atoms, 726 k-points): 14 s on 4 vCPUs (AMD EPYC).", "Together these used 5.1 vCPU-minutes."]}}